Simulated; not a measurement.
{"formula": "Ti2PtCu", "space_group": "I4/mmm", "property": "relaxed structure and formation energy", "method": {"name": "r²SCAN", "program": "dft", "known_error": "On alloys and other crystals with few anions or none in our tests, it missed measured formation enthalpies by 0.05 eV per atom and volumes by 1.5% on average. Its competing phases and elements may have used any of our builds. Put on one zero, their energies agreed within 0.13 meV per atom in nine of ten, but about one magnetic run in fifty ended in another state."}, "notes": ["The values with spin–orbit coupling rest on a further run, with no atom moved and the spins started along c. All the others leave it out.", "The hull is built from a list of measured and predicted phases of these elements, in the same method. Most of those were relaxed by a learned potential and then loosely by DFT, which in a few left the potential's cell as it was.", "In our tests the cohesive energies of 22 transition metals missed by 0.4 eV per atom on average, and a compound carries its elements' errors in proportion.", "The states at the Fermi level are averaged over about 0.1 eV.", "The formation energy is relative to ω-Ti (lower in r²SCAN than its usual form), fcc Pt and fcc Cu.", "Our list of phases has no other structure of this formula, so none was compared.", "r²SCAN can give a metal moments that are too large, or that the real one lacks, and can choose the wrong order."], "structure": {"cell": {"a": 3.922, "c": 7.694}, "sites": [["Ti", "4d", 0, 0.5, 0.25], ["Pt", "2a", 0, 0, 0], ["Cu", "2b", 0, 0, 0.5]], "relaxed_in": "r²SCAN", "before_relaxation": {"source": "a calculated one from the Alexandria database", "space_group": "I4/mmm", "cell": {"a": 3.908, "c": 7.835}, "sites": [["Ti", "4d", 0, 0.5, 0.25], ["Pt", "2a", 0, 0, 0], ["Cu", "2b", 0, 0, 0.5]]}}, "values": {"formation_energy_eV_per_atom": -0.539, "energy_above_hull_meV_per_atom": 74, "cohesive_energy_eV_per_atom": 5.27, "band_gap_eV": 0.0, "states_at_fermi_level_per_eV_per_atom": 0.88, "unenhanced_sommerfeld_coefficient_mJ_per_K2_per_mol_of_atoms": 2.08, "density_g_per_cm3": 9.94, "volume_Å3_per_atom": 14.8, "magnetic_order": "antiferromagnetic", "kind_of_order_is_decided_in_this_method": true, "net_moment_μB_per_formula_unit": 0.0, "formation_energy_with_spin_orbit_eV_per_atom": -0.538, "band_gap_with_spin_orbit_eV": 0.0, "states_at_fermi_level_with_spin_orbit_per_eV_per_atom": 0.87, "dimensions_of_bonding": 3, "is_polar": false, "nearest_neighbours_Å": {"Ti–Cu": 2.75, "Ti–Pt": 2.75}, "neighbours": {"Ti": "4 Pt at 2.75 Å, 4 Cu at 2.75 Å and 4 Ti at 2.77 Å [cuboctahedron]", "Pt": "8 Ti at 2.75 Å and 4 Cu at 2.77 Å [cuboctahedron]", "Cu": "8 Ti at 2.75 Å and 4 Pt at 2.77 Å [cuboctahedron]"}, "shortest_distances_of_other_pairs_Å": {"Pt–Pt": 3.92, "Cu–Cu": 3.92}, "lowest_mixture_of_other_formulas": [{"formula": "Ti5Pt3", "space_group": "P-4m2", "share_of_atoms": 0.625, "formation_energy_eV_per_atom": -0.866, "structure_is_by_analogy": true}, {"formula": "TiCu4", "space_group": "Pnma", "share_of_atoms": 0.312, "formation_energy_eV_per_atom": -0.091, "structure_is_from": "the Materials Project"}, {"formula": "Ti3Pt", "space_group": "Pm-3n", "share_of_atoms": 0.062, "formation_energy_eV_per_atom": -0.694, "structure_is_from": "the Materials Project"}], "energy_above_that_mixture_meV_per_atom": 74}, "notes_on_the_results": {"notes": ["DFT reaches this structure both by itself and after a learned potential has taken the relaxation's first steps. No distortion of lower symmetry was looked for, except any that an order of spins or orbitals brings, so the crystal may be unstable against one."]}, "run_times": {"relaxation_and_ground_state": ["The learned potential PET-MAD, first guess at the structure, which DFT may not use (4 atoms): 11 s on 4 vCPUs (AMD EPYC).", "r²SCAN single point, 10 runs: from 5 s (4 atoms, 144 k-points, spin-polarised) to 45 s (16 atoms, 200 k-points, spin-polarised, light settings) on 4 vCPUs (Intel Xeon), summing to 3.2 min.", "r²SCAN single point, 4 runs (spin-polarised): from 6 s (8 atoms, 500 k-points, light settings) to 19 s (8 atoms, 1,728 k-points) on 16 vCPUs, summing to 40 s.", "r²SCAN relaxation, 2 runs (4 atoms, spin-polarised): 10 s (245 k-points, 4 steps) and 18 s (9×9×9 k-mesh, 5 steps) on 4 vCPUs (Intel Xeon).", "r²SCAN relaxation, 2 runs (spin-polarised, 6 steps): 8 s (4 atoms, 3,456 k-points) and 59 s (8 atoms, 1,728 k-points) on 16 vCPUs.", "r²SCAN single point, 2 runs (spin-polarised, light settings): 54 s (4 atoms, 800 k-points) and 78 s (8 atoms, 400 k-points) on 4 vCPUs (Intel Xeon).", "r²SCAN single point with band energies (8 atoms, 1,728 k-points, bands at 175 k-points, spin-polarised): 35 s on 16 vCPUs (Intel Xeon).", "r²SCAN single point with density of states (8 atoms, 144 k-points, 1,152-point k-mesh for the density of states, spin-polarised): 28 s on 4 vCPUs (Intel Xeon).", "r²SCAN+SOC single point with density of states (8 atoms, 144 k-points, 1,152-point k-mesh for the density of states): 40 s on 16 vCPUs (Intel Xeon).", "Together these used 75 vCPU-minutes."]}}